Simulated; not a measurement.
{"material": "I4/mcm Ta₂Ni(110) on Pm-3m Ti₃AlC(100)", "family": "joints between two conductors", "design": {"substrate": "Ti3AlC", "film": "Ta2Ni", "fit": 1}, "method": "One abrupt interface between two stoichiometric slabs in vacuum, at 0 K, with the film strained to the substrate. Indices are on the axes of each space group's standard setting. Each crystal was relaxed beforehand in r²SCAN+rVV10 in VASP. The learned potential PET-MAD ranked its faces and endings, and with D3 chose the arrangement, and but for magnetic metals and some other magnets set the film's thinning and inner displacements and each slab's far face, which DFT holds as they are. r²SCAN+rVV10 in our DFT code (PAW, 480 eV, dipole correction) relaxed up to 6 Å on each side of the interface, and the same atoms of each slab alone, for up to three pairs of endings. The values are those of the pair with the highest work of separation less the cost of its two cuts, which is the potential's less what the bare slabs gain in DFT.", "check_against_measurements": {"summary": "The works were compared with published values for 30 pairs. The 6 pairs of solid elements, whose values rest on estimated surface energies, were 0.27 J/m² off (root mean square), but the 24 of a metal on a carbide, nitride or boride, mostly measured as liquid drops and then raised by 28% (the median by which the solid metals' calculated surface energies exceed their liquids' measured surface tensions), were 1.3 J/m² too high on average, and their differences hardly beat predicting none (1.15 against 1.26 J/m²). The work functions of 41 faces, nearly all of elements, were 0.31 eV off, and 0.11 eV too low on average. Works between other compounds, and the distance, are unchecked. About a fifth of the library was added after this comparison: most of its magnets, ordered alloys and semimetals, every crystal of over 24 atoms, and those with Pr, Nd or a noble gas.", "properties": {"work of separation": {"bar": "missed, with an error in a change of 1.18 J/m², against a bar of 0.45 and 1.44 for predicting no change", "least_change_taken_as_resolved": "1.45 J/m²"}, "contact potential": {"bar": "missed, with an error in a change of 0.41 eV, against a bar of 0.30 and 0.82 for predicting no change", "least_change_taken_as_resolved": "0.45 eV"}}}, "warnings": ["Nothing tests how far the two crystals would react in time, or whether this interface could be grown. Other faces, endings or oxygen contents can give very different values."], "substrate": {"formula": "Ti3AlC", "space_group": "Pm-3m", "lattice_lengths_A": [4.163, 4.163, 4.163], "face": "(100)", "cells_in_the_ending": 1, "outer_planes_before_relaxing": "Ti₂C, TiAl at 2.1 Å", "on_the_relaxed_bare_face": "each element's outermost atom lies at a depth of 0.0 Å for C, 0.3 Å for Ti and 2.2 Å for Al", "bare_work_function_eV": 4.4}, "film": {"formula": "Ta2Ni", "space_group": "I4/mcm", "lattice_lengths_A": [6.167, 6.167, 4.831], "face": "(110)", "cells_in_the_ending": 1, "outer_planes_before_relaxing": "Ta₂, Ta at 1.4 Å, Ni₂ at 2.2 Å, Ta at 3.0 Å", "on_the_relaxed_bare_face": "each element's outermost atom lies at a depth of 0.0 Å for Ta and 2.1 Å for Ni", "note": "The lattice lengths are the unstrained crystal's, and the bare levels the strained film's.", "bare_work_function_eV": 3.98}, "fit": "5 cells of Ta₂Ni(110) on 6 of Ti₃AlC(100), with [1-13] along [010], in 104.0 Å² and 180 atoms; the film is strained by +1.4% and −2.6% in the plane and +1.1% along its normal", "values": {"work_of_separation_J_per_m2": 4.72, "shortest_distance_across_A": 2.18, "contact_potential_eV": -0.42}, "standard_errors": {}, "definitions": {"work_of_separation_J_per_m2": "The energy to part the interface into two relaxed slabs, with the film still strained.", "shortest_distance_across_A": "The shortest distance between an atom of the substrate and one of the film.", "contact_potential_eV": "The film's work function less the substrate's, on the bare faces that join."}, "search": ["the learned potential PET-MAD, with D3's dispersion, relaxed 48 placings of 6 pairs of endings, and has a work of separation of 5.08 J/m² for this one", "Ti₃AlC ends, before relaxing and in one cell of its face, in Ti₂C, TiAl at 2.1 Å", "Ta₂Ni ends, before relaxing and in one cell of its face, in Ta₂, Ta at 1.4 Å, Ni₂ at 2.2 Å, Ta at 3.0 Å"], "other_endings": ["in the same DFT with Ta₂Ni ending in Ni₂, Ta at 0.8 Å, Ta₂ at 2.2 Å, which ranks 0.50 J/m² behind: contact potential +0.06 eV and work of separation 4.43 J/m², with a bare work function of 4.46 eV for Ta₂Ni and Ni–C nearest across (its joined cell's furthest atom, of Ni, moved 2.52 Å; less sure, for a rearranged joined cell and a rearranged bare slab)", "in the same DFT with Ti₃AlC ending in TiAl, Ti₂C at 2.1 Å and Ta₂Ni ending in Ni₂, Ta at 0.8 Å, Ta₂ at 2.2 Å, which ranks 0.55 J/m² behind: contact potential +0.68 eV and work of separation 4.39 J/m², with a bare work function of 3.79 eV for Ti₃AlC, a bare work function of 4.46 eV for Ta₂Ni and Ni–Al nearest across (its joined cell's furthest atom, of Ni, moved 2.35 Å; less sure, for a rearranged joined cell and a rearranged bare slab)"], "bonding": "shortest distance across 2.18 Å (Ta–C, the film's atom first); contacts within 1.17 times their covalent radii and 0.7 Å of both atoms' shortest: Ta–C 7.7 per nm² at 2.18–2.33 Å, Ta–Ti 21.2 per nm² at 2.62–3.09 Å", "structure": {"cell_A": [[-8.326, 0.0, 0.0], [-4.163, -12.489, 0.0], [0.0, 0.0, 38.4]], "symbols": "Ti Al Ti Ti C Ti Al Ti Ti C Ti Al Ti Ti C Ti Al Ti Ti C Ti Al Ti Ti C Ti Al Ti Ti C Ti Al Ti Ti C Ti Al Ti Ti C Ti Al Ti Ti C Ti Al Ti Ti C Ti Al Ti Ti C Ti Al Ti Ti C Ti Al Ti Ti C Ti Al Ti Ti C Ti Al Ti Ti C Ti Al Ti Ti C Ti Al Ti Ti C Ti Al Ti Ti C Ta Ni Ni Ta Ta Ta Ta Ni Ni Ta Ta Ta Ta Ni Ni Ta Ta Ta Ta Ni Ni Ta Ta Ta Ta Ni Ni Ta Ta Ta Ta Ni Ni Ta Ta Ta Ta Ni Ni Ta Ta Ta Ta Ni Ni Ta Ta Ta Ta Ni Ni Ta Ta Ta Ta Ni Ni Ta Ta Ta Ta Ni Ni Ta Ta Ta Ta Ni Ni Ta Ta Ta Ta Ni Ni Ta Ta Ta Ta Ni Ni Ta Ta Ta Ta Ni Ni Ta Ta Ta", "substrate_atoms": 90, "positions_from_the_learned_potential_A": [[-6.25, -6.24, 7.29], [-8.32, -8.32, 7.37], [-8.33, -6.25, 9.31], [-6.24, -8.33, 9.31], [-6.24, -6.25, 9.3], [-6.24, -6.24, 11.38], [-8.32, -8.32, 11.39], [-8.33, -6.17, 13.35], [-6.27, -8.33, 13.47], [-6.24, -6.24, 13.45], [-6.41, -6.12, 15.51], [-8.32, -8.32, 15.29], [-8.34, -5.96, 18.04], [-6.57, -8.27, 17.3], [-6.22, -6.25, 17.57], [-6.25, -2.08, 7.29], [-8.32, -4.16, 7.37], [-8.33, -2.08, 9.31], [-6.24, -4.16, 9.31], [-6.24, -2.08, 9.3], [-6.24, -2.08, 11.38], [-8.32, -4.16, 11.39], [-8.33, -2.16, 13.35], [-6.21, -4.16, 13.39], [-6.25, -2.08, 13.45], [-6.41, -2.21, 15.51], [-8.33, -4.16, 15.6], [-8.31, -2.39, 18.05], [-5.82, -4.16, 17.69], [-6.21, -2.07, 17.58], [-2.08, -6.24, 7.29], [-4.16, -8.32, 7.37], [-4.16, -6.25, 9.31], [-10.4, -8.33, 9.31], [-10.41, -6.25, 9.3], [-10.4, -6.24, 11.38], [-4.16, -8.32, 11.39], [-4.16, -6.28, 13.51], [-10.37, -8.33, 13.48], [-2.08, -6.24, 13.45], [-10.24, -6.12, 15.51], [-4.16, -8.44, 15.48], [-4.17, -6.45, 17.2], [-10.07, -8.28, 17.28], [-2.12, -6.26, 17.58], [-2.08, -2.08, 7.29], [-4.16, -4.16, 7.37], [-4.16, -2.08, 9.31], [-2.08, -4.16, 9.31], [-2.08, -2.08, 9.3], [-2.08, -2.08, 11.38], [-4.16, -4.16, 11.39], [-4.16, -2.05, 13.51], [-2.11, -4.16, 13.4], [-2.08, -2.08, 13.45], [-1.9, -2.19, 15.51], [-4.16, -4.16, 15.45], [-4.15, -1.87, 17.21], [-2.49, -4.17, 17.68], [-2.1, -2.07, 17.58], [-6.25, -10.41, 7.29], [-8.32, -12.49, 7.37], [-8.33, -10.41, 9.31], [-2.08, -0.0, 9.31], [-6.24, -10.41, 9.3], [-6.24, -10.41, 11.38], [-8.32, -12.49, 11.39], [-8.33, -10.47, 13.41], [-6.21, -12.49, 13.47], [-6.25, -10.41, 13.47], [-6.24, -10.42, 15.58], [-8.33, -12.37, 15.48], [-8.34, -11.12, 18.05], [-1.72, -0.05, 17.33], [-6.25, -10.4, 17.92], [-10.41, -10.41, 7.29], [-12.49, -12.49, 7.37], [-4.16, -10.41, 9.31], [-6.24, -0.0, 9.31], [-10.41, -10.41, 9.3], [-10.4, -10.41, 11.38], [-12.49, -12.49, 11.39], [-4.17, -10.35, 13.4], [-10.44, -12.49, 13.47], [-10.41, -10.41, 13.47], [-10.4, -10.41, 15.58], [-4.16, -12.48, 15.28], [-4.16, -9.7, 18.04], [-6.58, -0.05, 17.28], [-10.41, -10.41, 17.93], [-6.25, -5.41, 31.11], [-2.09, -5.41, 30.67], [-8.33, -4.16, 30.64], [-8.33, -6.66, 29.76], [-6.91, -4.21, 28.42], [-5.59, -6.62, 28.42], [-8.33, -6.66, 27.04], [-8.33, -4.16, 26.27], [-2.09, -5.41, 26.25], [-6.25, -5.41, 25.45], [-9.0, -5.48, 24.11], [-7.67, -7.86, 24.08], [-6.18, -5.43, 22.66], [-2.13, -5.42, 21.92], [-8.33, -4.16, 22.06], [-8.34, -6.69, 21.0], [-7.0, -4.23, 20.03], [-5.67, -6.66, 19.64], [-10.41, -7.91, 31.11], [-6.25, -7.91, 30.67], [-4.17, -6.66, 30.64], [-4.17, -9.16, 29.76], [-2.74, -6.7, 28.42], [-9.76, -9.11, 28.42], [-4.17, -9.16, 27.04], [-4.17, -6.66, 26.27], [-6.25, -7.91, 26.25], [-10.41, -7.91, 25.45], [-4.82, -7.94, 24.06], [-3.52, -10.35, 24.08], [-10.44, -7.9, 22.67], [-6.25, -7.9, 21.89], [-4.17, -6.64, 21.79], [-4.18, -9.15, 21.02], [-2.66, -6.7, 19.64], [-9.77, -9.17, 19.79], [-6.25, -0.42, 31.11], [-2.09, -0.42, 30.67], [-4.17, -11.66, 30.64], [-8.33, -1.66, 29.76], [-11.07, -11.7, 28.42], [-5.59, -1.62, 28.42], [-8.33, -1.66, 27.04], [-4.17, -11.66, 26.27], [-2.09, -0.42, 26.25], [-6.25, -0.42, 25.45], [-0.66, -0.46, 24.08], [-7.66, -2.84, 24.11], [-6.23, -0.43, 22.67], [-2.09, -0.43, 21.89], [-4.16, -11.66, 21.92], [-8.32, -1.64, 21.0], [-11.06, -11.64, 19.79], [-5.67, -1.62, 19.64], [-6.25, -10.41, 31.11], [-10.42, -10.41, 30.67], [-8.33, -9.16, 30.64], [-8.33, -11.65, 29.76], [-6.91, -9.2, 28.42], [-5.59, -11.61, 28.42], [-8.33, -11.66, 27.04], [-8.33, -9.16, 26.27], [-10.41, -10.41, 26.25], [-6.25, -10.41, 25.45], [-8.98, -10.46, 24.08], [-3.51, -0.38, 24.06], [-6.25, -10.41, 22.68], [-10.41, -10.41, 21.92], [-8.34, -9.15, 21.92], [-8.32, -11.67, 21.02], [-6.93, -9.24, 19.81], [-5.59, -11.56, 19.82], [-2.09, -2.91, 31.11], [-6.25, -2.92, 30.67], [-4.17, -1.67, 30.64], [-4.17, -4.16, 29.76], [-2.74, -1.71, 28.42], [-1.43, -4.12, 28.42], [-4.17, -4.16, 27.04], [-4.17, -1.66, 26.27], [-6.25, -2.91, 26.25], [-2.09, -2.91, 25.45], [-4.81, -2.96, 24.08], [-3.52, -5.37, 24.08], [-2.15, -2.89, 22.66], [-6.2, -2.91, 21.92], [-4.17, -1.69, 21.79], [-4.17, -4.16, 20.57], [-2.66, -1.67, 19.64], [-9.66, -4.1, 20.03]], "relaxed_positions_A": [[-6.25, -6.24, 7.29], [-8.32, -8.32, 7.37], [-8.33, -6.25, 9.31], [-6.24, -8.33, 9.31], [-6.24, -6.25, 9.3], [-6.24, -6.24, 11.38], [-8.32, -8.32, 11.39], [-8.32, -6.17, 13.37], [-6.27, -8.33, 13.49], [-6.24, -6.24, 13.46], [-6.44, -6.15, 15.55], [-8.32, -8.34, 15.3], [-8.33, -5.9, 18.05], [-6.64, -8.29, 17.41], [-6.22, -6.27, 17.62], [-6.25, -2.08, 7.29], [-8.32, -4.16, 7.37], [-8.33, -2.08, 9.31], [-6.24, -4.16, 9.31], [-6.24, -2.08, 9.3], [-6.24, -2.08, 11.38], [-8.32, -4.16, 11.39], [-8.32, -2.16, 13.37], [-6.21, -4.16, 13.42], [-6.24, -2.08, 13.46], [-6.43, -2.18, 15.54], [-8.33, -4.16, 15.55], [-8.32, -2.43, 18.06], [-5.84, -4.16, 17.71], [-6.21, -2.06, 17.62], [-2.08, -6.24, 7.29], [-4.16, -8.32, 7.37], [-4.16, -6.25, 9.31], [-10.4, -8.33, 9.31], [-10.41, -6.25, 9.3], [-10.4, -6.24, 11.38], [-4.16, -8.32, 11.39], [-4.16, -6.29, 13.55], [-10.37, -8.33, 13.49], [-2.09, -6.24, 13.46], [-10.22, -6.14, 15.55], [-4.16, -8.43, 15.51], [-4.16, -6.45, 17.27], [-10.02, -8.29, 17.38], [-2.11, -6.26, 17.62], [-2.08, -2.08, 7.29], [-4.16, -4.16, 7.37], [-4.16, -2.08, 9.31], [-2.08, -4.16, 9.31], [-2.08, -2.08, 9.3], [-2.08, -2.08, 11.38], [-4.16, -4.16, 11.39], [-4.16, -2.03, 13.55], [-2.11, -4.16, 13.42], [-2.09, -2.08, 13.46], [-1.89, -2.18, 15.55], [-4.16, -4.16, 15.47], [-4.16, -1.87, 17.27], [-2.48, -4.16, 17.71], [-2.1, -2.05, 17.62], [-6.25, -10.41, 7.29], [-8.32, -12.49, 7.37], [-8.33, -10.41, 9.31], [-2.08, -0.0, 9.31], [-6.24, -10.41, 9.3], [-6.24, -10.41, 11.38], [-8.32, -12.49, 11.39], [-8.32, -10.48, 13.42], [-6.21, -12.49, 13.49], [-6.24, -10.41, 13.49], [-6.24, -10.41, 15.64], [-8.33, -12.38, 15.51], [-8.34, -11.15, 18.09], [-1.69, -0.03, 17.42], [-6.24, -10.41, 17.97], [-10.41, -10.41, 7.29], [-12.49, -12.49, 7.37], [-4.16, -10.41, 9.31], [-6.24, -0.0, 9.31], [-10.41, -10.41, 9.3], [-10.4, -10.41, 11.38], [-12.49, -12.49, 11.39], [-4.16, -10.33, 13.42], [-10.44, -12.48, 13.49], [-10.41, -10.41, 13.49], [-10.41, -10.4, 15.63], [-4.17, -12.48, 15.3], [-4.15, -9.67, 18.09], [-6.62, -0.04, 17.38], [-10.41, -10.41, 17.98], [-6.24, -5.41, 31.2], [-2.09, -5.41, 30.76], [-8.33, -4.17, 30.73], [-8.33, -6.66, 29.85], [-6.9, -4.21, 28.52], [-5.59, -6.62, 28.52], [-8.33, -6.66, 27.14], [-8.33, -4.16, 26.36], [-2.08, -5.41, 26.34], [-6.24, -5.41, 25.54], [-8.99, -5.48, 24.19], [-7.67, -7.87, 24.17], [-6.19, -5.43, 22.72], [-2.13, -5.42, 21.99], [-8.33, -4.16, 22.11], [-8.34, -6.7, 21.04], [-6.99, -4.24, 20.06], [-5.67, -6.66, 19.69], [-10.41, -7.91, 31.2], [-6.25, -7.91, 30.76], [-4.16, -6.66, 30.73], [-4.16, -9.16, 29.85], [-2.74, -6.7, 28.52], [-9.75, -9.11, 28.52], [-4.16, -9.16, 27.14], [-4.16, -6.66, 26.36], [-6.24, -7.91, 26.34], [-10.41, -7.91, 25.54], [-4.81, -7.93, 24.14], [-3.52, -10.35, 24.17], [-10.44, -7.9, 22.74], [-6.25, -7.91, 21.97], [-4.16, -6.64, 21.85], [-4.18, -9.14, 21.07], [-2.66, -6.69, 19.69], [-9.8, -9.19, 19.85], [-6.24, -0.42, 31.2], [-2.09, -0.42, 30.76], [-4.16, -11.66, 30.73], [-8.33, -1.66, 29.85], [-11.07, -11.7, 28.52], [-5.59, -1.62, 28.52], [-8.33, -1.66, 27.14], [-4.16, -11.66, 26.36], [-2.08, -0.42, 26.34], [-6.24, -0.42, 25.54], [-0.65, -0.45, 24.17], [-7.67, -2.85, 24.19], [-6.22, -0.43, 22.74], [-2.08, -0.42, 21.97], [-4.15, -11.66, 21.99], [-8.31, -1.62, 21.04], [-11.02, -11.63, 19.85], [-5.66, -1.64, 19.69], [-6.24, -10.41, 31.2], [-10.41, -10.41, 30.76], [-8.33, -9.16, 30.73], [-8.33, -11.65, 29.85], [-6.9, -9.2, 28.52], [-5.59, -11.61, 28.52], [-8.33, -11.66, 27.14], [-8.33, -9.16, 26.36], [-10.41, -10.41, 26.34], [-6.24, -10.41, 25.54], [-8.97, -10.47, 24.17], [-3.52, -0.39, 24.14], [-6.24, -10.41, 22.75], [-10.41, -10.41, 22.01], [-8.34, -9.16, 21.99], [-8.31, -11.68, 21.07], [-6.92, -9.26, 19.88], [-5.57, -11.55, 19.88], [-2.08, -2.91, 31.2], [-6.25, -2.92, 30.76], [-4.16, -1.67, 30.73], [-4.16, -4.16, 29.85], [-2.74, -1.71, 28.52], [-1.43, -4.12, 28.52], [-4.16, -4.16, 27.14], [-4.16, -1.66, 26.36], [-6.24, -2.91, 26.34], [-2.08, -2.91, 25.54], [-4.81, -2.95, 24.16], [-3.52, -5.37, 24.16], [-2.13, -2.89, 22.72], [-6.2, -2.91, 21.99], [-4.16, -1.69, 21.85], [-4.16, -4.16, 20.59], [-2.66, -1.67, 19.69], [-9.66, -4.09, 20.06]], "largest_force_eV_per_A": 0.032}, "run_times": ["structure search with the learned potential PET-MAD and D3 (180 atoms): 552 s on 16 vCPUs (AMD EPYC).", "r²SCAN+rVV10 relaxation of a slab in our DFT code, 7 runs (90 to 180 atoms): 38 to 1,012 s each on 16 vCPUs (AMD EPYC).", "r²SCAN+rVV10 single point of a slab in our DFT code, 3 runs (180 atoms): 248 to 426 s each on 60 vCPUs (AMD EPYC, Intel Xeon).", "r²SCAN+rVV10 single point of a slab in our DFT code, 4 runs (90 atoms): 42 to 240 s each on 16 vCPUs (AMD EPYC)."]}